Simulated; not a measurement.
{"formula": "MnF4", "space_group": "Cmce", "property": "Bader charges", "method": {"name": "r²SCAN+U+rVV10 (U = 1.7 eV on Mn), with Bader's analysis of the density", "program": "our DFT code", "known_error": "In our tests on over 100 crystals, our DFT code's and VASP's mean charges of an element differed by 0.01 e in the median, and by about 0.3 e at most, in perchlorates, where our DFT code's match a calculation with all the electrons."}, "notes": ["Sites are numbered by element in the order of the structure's list, and are given only where an element's atoms differ by 0.05 e or more.", "A Bader charge is not an oxidation state: in a salt it's usually smaller, and in an alloy it also counts how the atoms share the space.", "Our own script averages the atoms' charges, and gives any maximum of the density on a bond between two like atoms of a non-metal or metalloid to those atoms.", "The remaining notes are on the crystal's structure and ground state.", "In our tests on five chlorides and bromides, the gap in r²SCAN with a U was up to 1.5 eV too narrow. We have tested no fluoride, whose gap may be several eV too narrow.", "r²SCAN+U+rVV10 can choose the wrong magnetic order, or give one to a crystal that really has none."], "structure": {"cell": {"a": 5.269, "b": 9.44, "c": 4.481}, "sites": [["Mn", "4a", 0, 0, 0], ["F", "8e", 0.25, 0.0749, 0.25], ["F", "8f", 0, 0.1564, 0.7977]], "relaxed_in": "r²SCAN+U+rVV10 (U = 1.7 eV on Mn)", "starting_structure": "a calculated one from the Materials Project"}, "values": {"mean_charges_e": {"Mn": 2.27, "F": -0.57}, "charges_of_unlike_sites_e": {"F1": -0.59, "F2": -0.54}, "mean_basin_volumes_Å3": {"Mn": 6.3, "F": 12.4}}, "ground_state": {"method": "r²SCAN+U+rVV10", "program": "our DFT code", "energy_above_hull_meV_per_atom": 55, "magnetic_order": "antiferromagnetic"}, "notes_on_the_results": {"notes": ["The remaining notes are on the crystal's structure and ground state.", "The crystal's relaxation began in space group P2_1/c with 10 atoms in the primitive cell, and ended within 0.03 Å of the higher symmetry of space group Cmce.", "The crystal lies 55 meV per atom above another structure of this formula, one from the Materials Project in space group I4_1/a."]}, "run_times": {"this_property": ["Our DFT code, r²SCAN+U+rVV10 single point with Bader charges (10 atoms, 336 k-points, spin-polarised): 41 s on 16 vCPUs (Intel Xeon)."]}}